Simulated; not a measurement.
{"material": "AlN with Si on 12.5% of the cation sites and compensating vacancies on 4.17% of the cation sites, stress-free", "wanted": "its permittivity, stiffness and piezoelectric constants", "series": ["AlN with 6 X on cation sites and 2 cation vacancies, in a cell of 48 formula units, stress-free: the element X changes", "AlN with 3n Si on cation sites and n cation vacancies, in a cell of 48 formula units, stress-free: the number n changes", "Wurtzites with 6 Si on cation sites and 2 cation vacancies, in a cell of 48 formula units, stress-free: the host changes"], "method": "Plane-wave PAW DFT in our DFT code, at 0 K, in a neutral periodic cell of 48 formula units, Al40Si6N48, with a smooth cutoff centred at 570 eV (510 in HSE06). Structures were searched with the learned potential PET-MAD, and relaxed on the forces of r²SCAN+rVV10. The cations are in one fixed quasi-random arrangement. Vacancies and guest anions are on the lowest sites that a search of the stress-free phase found. The cell's a and c are relaxed, and it keeps its hexagonal shape. Values in r²SCAN, PBEsol, LDA and HSE06 are each relaxed again in that functional, on its own lattice. Gaps are between the last filled and the first empty level on four k-points that include Γ, after a search for lower electronic states. Optical permittivities and Born charges are by perturbation theory, on k-points that our DFT code refines. The ions' harmonic response, the stiffness and the Berry phases are by finite differences on the k-point (¼, ¼, ¼), and in HSE06 on those four points.", "definitions": "Permittivities are relative and at fixed strain, stiffnesses are at fixed field, and piezoelectric constants are the proper ones. All are those of one domain, with no part from moving walls, hopping defects or a change of phase. Axis 3 is c, from a cation to the anion that it bonds along c, and the tensors are averaged about it. d33f = e33/C33 and e31f = e31 − e33·C13/C33 are a clamped film's, kt² = e33²/(e33² + ε₀·ε33·C33), and the sound speed is the longitudinal one at open circuit. The effective polar frequency is that at which one vibration with all the Born charges' strength would give the ions' part of the permittivity. The shifts are means along axis 3, for a field or a strain along it, and linearity is tested only there. Coordinations are Hoppe's effective ones.", "known_errors": ["Mean errors of r²SCAN+rVV10 against measurements at room temperature, with marks that were set beforehand: undoped wurtzites' stiffness, 5% on 15 values (mark 10%); undoped wurtzites' piezoelectric constants, 17% on 6 values (mark 20%); undoped wurtzites' static permittivity, 8% on 5 values (mark 15%); AlScN's stiffness, 5% on 14 values (mark 10%) and 8% on 6 changes with doping (mark 50%); AlScN's piezoelectric constants e, 10% on 11 values (mark 20%) and 22% on 2 changes with doping (mark 50%); AlScN's piezoelectric constants d, 13% on 7 values (mark 30%); d33 in wurtzite alloys other than AlScN, 57% on 4 values (mark 30%), which misses; their gain in d33, 37% on 6 changes with doping (mark 50%); AlN alloys' coupling, 36% on 7 values (mark 30%) and 65% on 2 changes with doping (mark 50%), which misses; AlN alloys' sound speed, 6% on 5 values (mark 7%) and 20% on 3 changes with doping (mark 50%); AlN alloys' static permittivity, 19% on 8 values (mark 20%); wurtzites' optical permittivity, 12% on 11 values (mark 10%) and 37% on 5 changes with doping (mark 50%), which misses.", "For AlN and its alloys alone, the sizes were off by these amounts: static permittivity −35 to +15% (9 values); constants e −13 to +24% (14 values); constants d −22 to +28% (9 values); coupling −4 to +94% (7 values); stiffness −16 to +14% (19 values); optical permittivity −6 to −3% (3 values).", "Most alloys' measured values are films' or resonators', and laboratories differ by up to about half, so that error may not all be the method's. Strained films, GaN's piezoelectric constants and hosts other than AlN, GaN and ZnO weren't checked against measurements.", "Against denser k-meshes, in three alloys, the semilocal permittivities, stiffnesses and e33 moved by 0.2% at most, and the shears' e by under 2%.", "In 8 polar cells VASP, along our DFT code's patterns of shifts, differed on average by 12.6% in the ions' part of ε33, 1.2% in e33 and 0.3% in C33.", "In 12 nitride alloys, the standard deviation between two or three quasi-random arrangements was 0 to 8% in e33, 1 to 12% in d33f and 0 to 5% in ε33."], "phases": {"wurtzite": {"static_permittivity_33": {"r²SCAN+rVV10": 9.47, "r²SCAN": 9.48, "PBEsol": 10.18, "LDA": 9.93, "HSE06": 9.46}, "static_permittivity_11": {"r²SCAN+rVV10": 7.95, "r²SCAN": 7.96, "PBEsol": 8.48, "LDA": 8.28, "HSE06": 7.91}, "optical_permittivity_33": {"r²SCAN+rVV10": 4.39, "r²SCAN": 4.37, "PBEsol": 4.78, "LDA": 4.68, "HSE06": 4.3}, "optical_permittivity_11": {"r²SCAN+rVV10": 4.2, "r²SCAN": 4.18, "PBEsol": 4.55, "LDA": 4.47, "HSE06": 4.13}, "e33_C_per_m2": {"r²SCAN+rVV10": 1.5, "r²SCAN": 1.45, "PBEsol": 1.6, "LDA": 1.66, "HSE06": 1.52}, "e31_C_per_m2": {"r²SCAN+rVV10": -0.54, "r²SCAN": -0.52, "PBEsol": -0.58, "LDA": -0.61, "HSE06": -0.55}, "e15_C_per_m2": {"r²SCAN+rVV10": -0.31, "r²SCAN": -0.3, "PBEsol": -0.34, "LDA": -0.36, "HSE06": -0.32}, "d33_pm_per_V": {"r²SCAN+rVV10": 5.3, "r²SCAN": 5.1, "PBEsol": 6.3, "LDA": 6.3, "HSE06": 5.5}, "d31_pm_per_V": {"r²SCAN+rVV10": -2.1, "r²SCAN": -2.0, "PBEsol": -2.5, "LDA": -2.5, "HSE06": -2.1}, "d15_pm_per_V": {"r²SCAN+rVV10": -2.7, "r²SCAN": -2.5, "PBEsol": -3.2, "LDA": -3.3, "HSE06": -2.7}, "d33f_pm_per_V": {"r²SCAN+rVV10": 4.14, "r²SCAN": 3.99, "PBEsol": 4.81, "LDA": 4.81, "HSE06": 4.24}, "e31f_C_per_m2": {"r²SCAN+rVV10": -0.96, "r²SCAN": -0.92, "PBEsol": -1.06, "LDA": -1.11, "HSE06": -0.98}, "thickness_coupling_kt2_percent": {"r²SCAN+rVV10": 6.9, "r²SCAN": 6.4, "PBEsol": 7.9, "LDA": 8.3, "HSE06": 7.2}, "C33_GPa": {"r²SCAN+rVV10": 363, "r²SCAN": 362, "PBEsol": 331, "LDA": 346, "HSE06": 359}, "C11_GPa": {"r²SCAN+rVV10": 389, "r²SCAN": 388, "PBEsol": 359, "LDA": 376, "HSE06": 388}, "C12_GPa": {"r²SCAN+rVV10": 132, "r²SCAN": 129, "PBEsol": 127, "LDA": 134, "HSE06": 132}, "C13_GPa": {"r²SCAN+rVV10": 101, "r²SCAN": 99, "PBEsol": 100, "LDA": 105, "HSE06": 102}, "C44_GPa": {"r²SCAN+rVV10": 117, "r²SCAN": 117, "PBEsol": 106, "LDA": 110, "HSE06": 117}, "sound_speed_along_c_km_per_s": {"r²SCAN+rVV10": 10.94, "r²SCAN": 10.93, "PBEsol": 10.56, "LDA": 10.69, "HSE06": 10.9}, "gap_eV": {"r²SCAN+rVV10": 3.4, "r²SCAN": 3.4, "PBEsol": 2.74, "LDA": 3.0, "HSE06": 4.2}, "lattice_constants_A": {"r²SCAN+rVV10": [3.088, 4.945], "r²SCAN": [3.091, 4.953], "PBEsol": [3.097, 4.955], "LDA": [3.073, 4.917], "HSE06": [3.089, 4.941]}, "what_explains_them_in_r²SCAN+rVV10": {"c_over_a": 1.602, "mean_u": 0.3822, "least_and_most_buckling_of_a_column_A": [0.39, 0.69], "volume_per_cation_site_A3": 20.42, "density_g_per_cm3": 3.254, "by_element": {"Al": {"coordination": 4.0, "bond_A": 1.883, "bader_charge_e": 2.5, "born_charge_11_33_e": [2.56, 2.71], "shift_against_N_pm_per_MV_per_cm": 0.22, "shift_against_N_pm_per_percent_of_strain": 0.98}, "Si": {"coordination": 3.8, "bond_A": 1.756, "bader_charge_e": 3.15, "born_charge_11_33_e": [3.07, 3.17], "shift_against_N_pm_per_MV_per_cm": 0.17, "shift_against_N_pm_per_percent_of_strain": 0.52}, "N": {"coordination": 3.8, "bond_A": 1.862, "bader_charge_e": -2.48, "born_charge_11_33_e": [-2.51, -2.66]}}, "largest_shear_stress_that_the_held_shape_leaves_GPa": 0.4, "vacancies'_and_guest_anions'_sites": [{"what": "cation vacancy", "bonded_sites": ["N", "N", "N", "N"], "nearest_dopant_A": 3.0, "nearest_vacancy_A": 5.3}, {"what": "cation vacancy", "bonded_sites": ["N", "N", "N", "N"], "nearest_dopant_A": 3.0, "nearest_vacancy_A": 5.3}], "effective_polar_frequency_11_33_per_cm": [671, 608], "ions'_part_of_the_permittivity_33": {"linear": 5.08, "between fields of ±1 MV/cm": 5.08}, "with_the_ions_clamped": {"e33_C_per_m2": -0.42, "C33_GPa": 486}, "ions'_part_of_e33_C_per_m2": {"linear": 1.92, "between strains of ±0.5%": 1.92}}}}, "changes": {"from": "AlN, stress-free", "the wurtzite phase's static permittivity along c": {"r²SCAN+rVV10": 0.32, "r²SCAN": 0.31, "PBEsol": 0.39, "LDA": 0.4, "HSE06": 0.31, "methods_agree_on_the_sign": "yes"}, "the wurtzite phase's e33, in C/m²": {"r²SCAN+rVV10": -0.01, "r²SCAN": -0.01, "PBEsol": 0.01, "LDA": 0.02, "HSE06": -0.01, "methods_agree_on_the_sign": "too close to tell"}, "the wurtzite phase's d33 with its plane clamped, in pm/V": {"r²SCAN+rVV10": 0.22, "r²SCAN": 0.18, "PBEsol": 0.33, "LDA": 0.38, "HSE06": 0.22, "methods_agree_on_the_sign": "yes"}, "the wurtzite phase's thickness coupling kt², in %": {"r²SCAN+rVV10": 0.1, "r²SCAN": 0.0, "PBEsol": 0.3, "LDA": 0.4, "HSE06": 0.1, "methods_agree_on_the_sign": "too close to tell"}, "the wurtzite phase's C33, in GPa": {"r²SCAN+rVV10": -21, "r²SCAN": -22, "PBEsol": -23, "LDA": -25, "HSE06": -22, "methods_agree_on_the_sign": "yes"}}, "r²SCAN+rVV10_structure_of_the_wurtzite_phase": {"cell_A": [[9.263, 0.0, 0.0], [0.0, 10.696, 0.0], [0.0, 0.0, 9.891]], "fractional_positions": {"Al": "0.0008 0.9993 0.0000; 0.1662 0.2499 0.0017; 0.0002 0.1670 0.2539; 0.1680 0.4174 0.2535; 0.0051 0.9984 0.4999; 0.1675 0.2503 0.5001; 0.9997 0.1653 0.7496; 0.1624 0.4169 0.7481; 0.9979 0.4998 0.9980; 0.1659 0.7497 0.9908; 0.0004 0.6677 0.2556; 0.1682 0.9144 0.2554; 0.9966 0.5066 0.4967; 0.0018 0.6665 0.7436; 0.1677 0.9115 0.7448; 0.3324 0.9990 0.0011; 0.4993 0.2488 0.0009; 0.3357 0.1653 0.2525; 0.4999 0.4203 0.2592; 0.5018 0.2534 0.5020; 0.3317 0.1683 0.7507; 0.3316 0.4983 0.9991; 0.5026 0.7487 0.9984; 0.3297 0.6641 0.2554; 0.5003 0.9152 0.2519; 0.4927 0.7448 0.4967; 0.4987 0.9155 0.7485; 0.6665 0.9992 0.0006; 0.8335 0.2515 0.9994; 0.6657 0.1694 0.2521; 0.6664 0.0001 0.4997; 0.8341 0.2525 0.4985; 0.6679 0.1676 0.7511; 0.8293 0.4169 0.7466; 0.6686 0.5014 0.9931; 0.8324 0.7492 0.9974; 0.8326 0.9162 0.2528; 0.8348 0.7489 0.4959; 0.6657 0.6621 0.7462; 0.8329 0.9153 0.7486", "Si": "0.3293 0.9999 0.4993; 0.5049 0.4189 0.7508; 0.3383 0.5005 0.4950; 0.3327 0.6683 0.7495; 0.8374 0.4188 0.2575; 0.6687 0.6706 0.2578", "N": "0.9989 0.9996 0.1912; 0.1682 0.2500 0.1945; 0.0012 0.1670 0.4432; 0.1754 0.4220 0.4480; 0.0010 0.9979 0.6919; 0.1674 0.2508 0.6910; 0.9997 0.1671 0.9421; 0.1661 0.4165 0.9387; 0.9935 0.4952 0.1904; 0.1679 0.7489 0.1848; 0.9873 0.6633 0.4353; 0.1771 0.9357 0.4398; 0.9975 0.4987 0.6893; 0.1778 0.7423 0.7149; 0.9973 0.6651 0.9397; 0.1679 0.9188 0.9382; 0.3360 0.9988 0.1899; 0.5010 0.2536 0.1909; 0.3376 0.1591 0.4475; 0.4745 0.4088 0.4409; 0.3346 0.0020 0.6814; 0.4987 0.2606 0.6969; 0.3331 0.1659 0.9406; 0.4965 0.4150 0.9329; 0.3334 0.4997 0.1860; 0.5070 0.7437 0.1904; 0.3454 0.6479 0.4383; 0.4877 0.9215 0.4458; 0.3422 0.5034 0.6893; 0.4905 0.7448 0.6924; 0.3390 0.6625 0.9309; 0.4988 0.9157 0.9393; 0.6661 0.0013 0.1927; 0.8316 0.2606 0.1921; 0.6654 0.1676 0.4426; 0.8527 0.4069 0.4254; 0.6636 0.0004 0.6912; 0.8331 0.2493 0.6904; 0.6664 0.1666 0.9419; 0.8335 0.4155 0.9401; 0.6760 0.5059 0.1963; 0.8242 0.7467 0.1891; 0.6630 0.6941 0.4249; 0.8350 0.9211 0.4421; 0.6568 0.4948 0.7115; 0.8302 0.7490 0.6896; 0.6663 0.6677 0.9389; 0.8329 0.9167 0.9406"}}, "run_times": ["one phase's search with PET-MAD, and its r²SCAN+rVV10 relaxations in our DFT code, 2 runs (94 atoms): 601 to 1,614 s each on 8 vCPUs (AMD EPYC).", "r²SCAN+rVV10 relaxations and responses to fields and strains, for 1 phase, in our DFT code (94 atoms): 951 s on 16 vCPUs (AMD EPYC).", "the phases relaxed again in r²SCAN, in our DFT code, with steps from PET-MAD (94 atoms): 75 s on 8 vCPUs (AMD EPYC).", "r²SCAN relaxations and responses to fields and strains, for 1 phase, in our DFT code (94 atoms): 323 s on 16 vCPUs (AMD EPYC).", "the phases relaxed again in PBEsol, in our DFT code, with steps from PET-MAD (94 atoms): 52 s on 8 vCPUs (AMD EPYC).", "PBEsol relaxations and responses to fields and strains, for 1 phase, in our DFT code (94 atoms): 453 s on 16 vCPUs (AMD EPYC).", "the phases relaxed again in LDA, in our DFT code, with steps from PET-MAD (94 atoms): 42 s on 8 vCPUs (AMD EPYC).", "LDA relaxations and responses to fields and strains, for 1 phase, in our DFT code (94 atoms): 213 s on 16 vCPUs (AMD EPYC).", "HSE06 relaxations and responses to fields and strains, for 1 phase, in our DFT code (94 atoms): 101 s on one H200."]}